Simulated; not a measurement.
{"material": "amorphous SiO₂/largely crystalline HfO₂ with an oxide layer of 75% Ag and 25% C", "family": "dipole layers between amorphous silica and largely crystalline hafnia", "design": {"dopant": "C", "codopant": "Ag", "share": 75}, "added_cations_1e14_per_cm2": {"Ag": 5.44, "C": 1.81}, "method": "Learned potentials made this structure. NEP89 quenched the two films, and PET-MAD relaxed them, and then, with every mass set to 25 u, melted the middle of the stack at 5000 K, held it at 3200 K for 4.5 ps, cooled it to 1400 K in 9 ps and then to 100 K, and relaxed it. r²SCAN at 500 eV (PAW, Γ point, dipole correction) then relaxed it for up to 12 steps, towards 0.12 eV/Å. Atoms tagged 0 stayed where the potentials put them, and those tagged 2 moved as one body. The undoped stacks' and crystalline oxides' values were calculated beforehand in the DFT code, with the same PAW files. A threshold shift is the vacuum step of a blank, which is the same stack with a layer of HfO₂, less this stack's. In trials with C alone, no chain of bonds joined the silica to the hafnia in 12 of 16 cells. The shift of such a cell is that of two separate faces with the oxide between them, and not of a bonded gate stack. About half of the carbon was free CO₂.", "check_against_measurements": "This method missed its check: for six elements, differences between mean shifts were 0.32 V off, where 0.25 was allowed and predicting no change gives 0.44. That supports a large change's direction, and not its size. The other quantities are unchecked. No measured shift was compared for Ag. No measured shift was compared for C.", "limits": "There is no silicon channel, gate metal or fixed charge, and the layer was put at the interface by hand. The potentials have no explicit long-range electrostatics. PET-MAD's energies favour large dipoles more than r²SCAN's do, so it probably exaggerates differences between layers. The slab's free faces can set its gap. The melt's height is fixed by an assumed volume for each oxide, which the added thickness mostly repeats.", "note": "This is one small glass. Its step scatters from glass to glass by 0.6 to 1.2 V, depending on the layer, so only the mean of many is a prediction. A state's shares are as the DFT code divides it among the atoms, and another division would give other shares.", "zero_of_the_shifts": "The blank only adds HfO₂ to HfO₂, which should shift nothing, yet its vacuum step lies 0.26 ± 0.05 V from that of the stack with no layer, for an unknown cause. So the zero of these shifts is unsure by about that much, and those from the blank were mostly more negative than the measured ones.", "threshold_shift_of_all_cells_V": {"mean": -0.906, "standard_error": 0.093, "cells": 125, "mean_from_the_stack_with_no_layer": -0.631}, "r2SCAN": {"vacuum_step_hafnia_less_silica_eV": 0.065, "slab_gap_eV": 2.577, "highest_filled_state_shares": {"Si": 0.0, "O": 0.46, "Hf": 0.03, "C": 0.0, "Ag": 0.51}, "lowest_empty_state_shares": {"Si": 0.07, "O": 0.45, "Hf": 0.0, "C": 0.0, "Ag": 0.47}, "threshold_shift_V": -1.605, "largest_force_left_eV_per_angstrom": 0.08, "dopants": {"Ag": {"effective_coordination_number": 3.08, "oxygen_bond_angstrom": 2.308, "share_of_its_oxygens_on_Si": 0.47, "share_of_its_oxygens_on_Hf": 0.58}, "C": {"effective_coordination_number": 2.49, "oxygen_bond_angstrom": 1.223, "share_of_its_oxygens_on_Si": 0.0, "share_of_its_oxygens_on_Hf": 0.6}}, "Si_O_Si_bridges": 46, "oxygens_on_one_Si": 5, "O_O_bonds": 0}, "structure_from_the_learned_potentials": {"cell_angstrom": [10.5, 10.5, 30.0], "elements": "Si O Si O O O O Si Si Si O Si Si O O O O O Si O O O Si Si O O Si O O Si Si O Si O O O O O Si O O Si O O O O O Si Si O O O O Si Si O O O O O O Si Si O O O O Si O Si O O O Hf Hf O Hf Hf O Hf Hf O O O O O O O O O Hf Hf Hf O O O O O O O Hf Hf Hf Hf O O O O Hf O O O Hf O O Hf O O O O O Hf O O O O O Hf O O O O Hf O Hf Hf Hf Hf O O O O O Hf C O O O O O C Ag O Ag Ag O Ag Ag Ag", "tags": "111110010000110110011101010101100001001110000101001011000001110010111011222111211211211111222111121211121212111112122212112122121112111112111221111111111111111", "positions_angstrom": [[6.809, 6.701, 10.368], [0.324, 10.47, 12.635], [1.879, 5.15, 11.959], [3.646, 1.39, 12.754], [7.234, 0.256, 10.193], [4.228, 0.771, 6.413], [3.615, 0.023, 8.768], [10.062, 6.715, 10.538], [8.544, 1.323, 6.529], [1.654, 8.799, 7.033], [7.317, 7.693, 6.51], [6.32, 3.353, 6.565], [8.087, 2.752, 14.34], [7.054, 3.292, 10.507], [10.498, 6.438, 8.954], [6.361, 5.546, 11.521], [0.431, 5.63, 11.43], [3.289, 8.769, 6.864], [4.272, 9.977, 7.383], [6.52, 8.264, 10.912], [0.04, 2.4, 11.57], [6.749, 2.182, 15.053], [1.027, 1.058, 6.244], [5.738, 2.912, 9.613], [3.034, 5.487, 8.43], [5.002, 1.652, 10.323], [7.544, 6.204, 7.153], [3.288, 8.725, 13.838], [8.376, 9.32, 8.393], [5.017, 1.459, 11.947], [6.699, 4.02, 11.957], [3.107, 3.1, 7.539], [0.102, 6.146, 7.375], [7.594, 2.522, 5.98], [7.888, 10.376, 6.113], [9.087, 1.647, 13.633], [9.104, 5.886, 6.846], [1.35, 9.315, 8.575], [1.351, 2.623, 10.656], [9.844, 0.009, 10.216], [0.039, 8.173, 11.16], [2.081, 4.222, 8.074], [1.308, 1.248, 7.85], [0.946, 4.78, 7.067], [2.177, 1.953, 5.466], [2.301, 3.547, 11.637], [8.712, 1.345, 8.174], [6.972, 9.716, 11.438], [7.343, 9.203, 7.113], [6.665, 4.953, 6.573], [5.431, 3.024, 12.463], [1.139, 9.95, 5.986], [5.903, 0.112, 12.296], [3.986, 5.577, 9.835], [8.544, 0.18, 9.297], [5.803, 9.532, 7.505], [6.145, 2.661, 8.044], [0.892, 7.412, 6.725], [7.179, 6.339, 8.732], [7.784, 3.848, 13.138], [1.277, 3.585, 9.347], [0.076, 1.568, 13.003], [2.012, 0.276, 8.961], [4.918, 3.121, 5.728], [3.032, 5.91, 11.099], [10.025, 1.533, 5.884], [1.914, 1.14, 10.311], [9.922, 9.611, 11.594], [4.662, 4.115, 9.764], [3.613, 2.255, 6.239], [5.058, 6.744, 9.693], [8.407, 9.51, 12.182], [1.996, 9.603, 22.685], [9.002, 7.932, 23.815], [0.263, 5.495, 22.207], [9.696, 9.417, 19.293], [8.985, 2.568, 21.603], [8.594, 2.756, 17.379], [9.012, 4.506, 22.712], [3.919, 5.162, 18.244], [5.515, 7.563, 20.004], [7.253, 6.687, 23.943], [4.509, 0.522, 17.405], [7.412, 1.04, 21.45], [5.5, 1.54, 23.389], [1.873, 10.024, 18.678], [10.497, 6.184, 20.24], [8.925, 7.122, 18.164], [3.808, 2.506, 15.483], [5.535, 1.418, 19.837], [3.743, 0.204, 23.222], [7.244, 0.204, 23.234], [5.5, 7.94, 23.808], [4.305, 9.116, 19.74], [3.769, 3.557, 21.191], [4.734, 4.778, 14.231], [0.208, 1.09, 21.345], [3.755, 9.126, 24.525], [9.749, 0.428, 17.228], [9.003, 1.536, 23.405], [0.281, 4.6, 18.94], [5.416, 2.294, 16.706], [3.659, 0.484, 19.255], [3.763, 5.499, 22.205], [4.024, 6.034, 20.159], [2.002, 1.54, 23.387], [8.994, 4.682, 18.063], [1.991, 7.033, 22.008], [7.335, 5.983, 17.241], [3.643, 1.011, 21.405], [7.118, 1.3, 17.632], [7.133, 8.947, 19.825], [2.049, 2.528, 21.557], [5.513, 4.512, 22.702], [1.299, 2.173, 13.904], [0.242, 0.202, 23.232], [5.493, 7.032, 22.003], [3.752, 6.685, 23.946], [6.178, 5.916, 15.485], [0.248, 9.122, 24.534], [2.065, 1.861, 19.612], [7.248, 0.486, 19.476], [7.242, 9.125, 24.534], [1.946, 5.228, 18.179], [2.012, 4.51, 22.704], [0.253, 6.681, 23.952], [7.246, 3.559, 21.178], [7.268, 5.496, 22.205], [0.296, 8.158, 16.041], [0.174, 2.723, 18.023], [9.035, 3.344, 15.531], [5.501, 9.605, 22.673], [9.35, 8.869, 17.087], [8.856, 1.812, 19.554], [3.262, 3.116, 13.754], [8.9, 7.677, 20.052], [5.489, 2.587, 21.606], [1.999, 7.935, 23.814], [5.683, 6.519, 18.214], [6.82, 3.934, 17.215], [0.261, 3.663, 20.876], [9.005, 7.029, 22.007], [8.996, 9.599, 22.688], [0.288, 0.815, 19.036], [3.249, 8.92, 12.69], [4.37, 3.32, 18.14], [4.084, 5.536, 16.21], [7.597, 8.181, 16.405], [2.083, 5.082, 13.552], [8.488, 6.608, 10.758], [5.006, 5.401, 15.291], [5.921, 9.453, 16.791], [7.294, 6.337, 20.324], [1.258, 6.584, 14.947], [1.899, 8.31, 20.166], [3.209, 9.082, 11.547], [4.733, 6.892, 7.371], [1.967, 9.633, 16.399], [1.071, 2.173, 16.08]]}, "structure_after_r2SCAN": {"cell_angstrom": [10.5, 10.5, 30.0], "elements": "Si O Si O O O O Si Si Si O Si Si O O O O O Si O O O Si Si O O Si O O Si Si O Si O O O O O Si O O Si O O O O O Si Si O O O O Si Si O O O O O O Si Si O O O O Si O Si O O O Hf Hf O Hf Hf O Hf Hf O O O O O O O O O Hf Hf Hf O O O O O O O Hf Hf Hf Hf O O O O Hf O O O Hf O O Hf O O O O O Hf O O O O O Hf O O O O Hf O Hf Hf Hf Hf O O O O O Hf C O O O O O C Ag O Ag Ag O Ag Ag Ag", "tags": "111110010000110110011101010101100001001110000101001011000001110010111011222111211211211111222111121211121212111112122212112122121112111112111221111111111111111", "positions_angstrom": [[6.8, 6.703, 10.36], [0.338, 10.451, 12.608], [1.86, 5.148, 11.93], [3.637, 1.39, 12.684], [7.243, 0.256, 10.197], [4.228, 0.771, 6.413], [3.615, 0.023, 8.768], [10.05, 6.706, 10.531], [8.544, 1.323, 6.529], [1.654, 8.799, 7.033], [7.317, 7.693, 6.51], [6.32, 3.353, 6.565], [8.084, 2.711, 14.23], [7.059, 3.321, 10.457], [10.498, 6.438, 8.954], [6.349, 5.551, 11.505], [0.408, 5.608, 11.407], [3.289, 8.769, 6.864], [4.272, 9.977, 7.383], [6.514, 8.266, 10.881], [0.02, 2.389, 11.514], [6.725, 2.152, 14.898], [1.027, 1.058, 6.244], [5.731, 2.917, 9.604], [3.034, 5.487, 8.43], [5.02, 1.632, 10.285], [7.544, 6.204, 7.153], [3.154, 9.164, 14.018], [8.376, 9.32, 8.393], [5.024, 1.44, 11.909], [6.701, 4.023, 11.919], [3.107, 3.1, 7.539], [0.102, 6.146, 7.375], [7.594, 2.522, 5.98], [7.888, 10.376, 6.113], [9.052, 1.589, 13.513], [9.104, 5.886, 6.846], [1.35, 9.315, 8.575], [1.34, 2.622, 10.629], [9.848, -0.01, 10.203], [0.04, 8.156, 11.147], [2.081, 4.222, 8.074], [1.308, 1.248, 7.85], [0.946, 4.78, 7.067], [2.177, 1.953, 5.466], [2.294, 3.552, 11.589], [8.712, 1.345, 8.174], [6.973, 9.704, 11.431], [7.343, 9.203, 7.113], [6.665, 4.953, 6.573], [5.456, 2.994, 12.402], [1.139, 9.95, 5.986], [5.892, 0.089, 12.278], [3.98, 5.577, 9.83], [8.544, 0.18, 9.297], [5.803, 9.532, 7.505], [6.145, 2.661, 8.044], [0.892, 7.412, 6.725], [7.179, 6.339, 8.732], [7.811, 3.848, 13.063], [1.256, 3.576, 9.319], [0.066, 1.554, 12.948], [2.012, 0.276, 8.961], [4.918, 3.121, 5.728], [3.014, 5.912, 11.08], [10.025, 1.533, 5.884], [1.923, 1.144, 10.303], [9.922, 9.591, 11.582], [4.641, 4.105, 9.768], [3.613, 2.255, 6.239], [5.054, 6.736, 9.675], [8.408, 9.483, 12.167], [1.981, 9.499, 22.464], [8.987, 7.828, 23.594], [0.248, 5.391, 21.986], [9.558, 9.42, 19.1], [8.968, 2.483, 21.396], [8.633, 2.639, 17.232], [8.997, 4.402, 22.491], [3.891, 5.146, 18.018], [5.494, 7.464, 19.794], [7.238, 6.583, 23.722], [4.48, 0.475, 17.208], [7.389, 0.948, 21.237], [5.486, 1.436, 23.168], [1.816, 9.926, 18.475], [10.491, 6.114, 20.025], [8.887, 7.094, 17.946], [3.793, 2.51, 15.381], [5.528, 1.299, 19.611], [3.728, 0.1, 23.001], [7.23, 0.1, 23.013], [5.485, 7.836, 23.588], [4.264, 8.996, 19.513], [3.757, 3.452, 20.984], [4.754, 4.769, 14.026], [0.191, 0.992, 21.129], [3.74, 9.022, 24.304], [9.731, 0.446, 17.038], [8.988, 1.432, 23.184], [0.282, 4.543, 18.732], [5.433, 2.26, 16.586], [3.645, 0.365, 19.06], [3.748, 5.394, 21.984], [3.986, 5.948, 19.945], [1.987, 1.436, 23.166], [9.015, 4.62, 17.868], [1.976, 6.929, 21.787], [7.348, 5.874, 17.084], [3.643, 0.905, 21.189], [7.113, 1.219, 17.456], [7.084, 8.843, 19.677], [2.042, 2.436, 21.351], [5.498, 4.408, 22.481], [1.277, 2.178, 13.832], [0.227, 0.098, 23.011], [5.478, 6.928, 21.782], [3.738, 6.581, 23.725], [6.212, 5.831, 15.323], [0.233, 9.018, 24.313], [2.075, 1.758, 19.412], [7.266, 0.37, 19.28], [7.227, 9.021, 24.313], [1.92, 5.19, 17.924], [1.997, 4.406, 22.483], [0.238, 6.577, 23.731], [7.23, 3.463, 20.962], [7.253, 5.392, 21.984], [0.284, 8.174, 15.881], [0.195, 2.653, 17.885], [9.054, 3.273, 15.401], [5.487, 9.501, 22.452], [9.304, 8.87, 16.876], [8.834, 1.751, 19.364], [3.26, 3.131, 13.673], [8.865, 7.606, 19.843], [5.476, 2.476, 21.381], [1.984, 7.831, 23.593], [5.673, 6.449, 18.002], [6.841, 3.854, 17.074], [0.256, 3.575, 20.671], [8.991, 6.925, 21.786], [8.981, 9.495, 22.467], [0.279, 0.748, 18.876], [3.107, 9.198, 12.852], [4.381, 3.323, 17.972], [4.084, 5.538, 15.988], [7.586, 8.197, 16.17], [2.06, 5.064, 13.518], [8.478, 6.606, 10.747], [5.024, 5.38, 15.101], [5.926, 9.441, 16.566], [7.29, 6.231, 20.092], [1.206, 6.576, 14.851], [1.853, 8.178, 19.92], [3.072, 9.168, 11.697], [4.757, 6.895, 7.368], [2.031, 9.658, 16.199], [1.257, 2.009, 16.043]]}, "run_times": ["melt and quench of 2 cells with the learned potential PET-MAD, 64 runs (159 atoms): 2,135 to 7,452 s each on 4 vCPUs (AMD EPYC, Intel Xeon).", "r²SCAN relaxation, 126 runs (159 atoms): 114 to 886 s each on 16 vCPUs (AMD EPYC, Intel Xeon).", "HSE06 single point, 4 runs (159 atoms): 567 to 666 s each on 16 vCPUs (AMD EPYC, Intel Xeon)."]}